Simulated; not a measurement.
{"formula": "CuCd2GaSe4", "space_group": "I-42m", "property": "large polarons", "method": {"name": "r²SCAN+rVV10, by Fröhlich's model and Feynman's solution of it, from the band masses, the Born charges and the vibrations at Γ, with the response to a field in r²SCAN", "program": "dft", "known_error": "In our tests on six simple semiconductors and halides, the electrons' coupling lay within 20% of the value that follows from measurements in five (listed by Devreese, arXiv:cond-mat/0004497) and was half of it in CuCl (whose measured phonon we took from memory), and holes, edges of d or f bands and compounds of Pb, Bi or Po weren't tested."}, "notes": ["Spin–orbit coupling is left out. Where an edge is made of the levels of Se, other than s levels, it can change that carrier's mass severalfold, and the other values change with the mass.", "Masses are in electron masses, at the polar phonons' energy from each band edge, and α is the Fröhlich coupling. The model leaves out short-range forces, which can trap a carrier whatever its α.", "The remaining notes are on the crystal's structure and ground state.", "r²SCAN+rVV10 puts Cu's and Ag's filled d levels too high, so such a compound's gap is typically 0.6 to 1.1 eV too narrow, and can close."], "caution": "Some of these results are doubtful; see the notes after them.", "values": {"electron_frohlich_coupling": 0.218, "electron_polaron_binding_meV": 5.5, "electron_polaron_mass_m_e": 0.082, "hole_frohlich_coupling": 0.801, "hole_polaron_binding_meV": 20, "hole_polaron_mass_m_e": 1.0, "mean_longitudinal_polar_phonon_meV": 25}, "structure": {"cell": {"a": 5.802, "c": 11.782}, "sites": [["Cu", "2a", 0, 0, 0], ["Cd", "4d", 0, 0.5, 0.25], ["Ga", "2b", 0, 0, 0.5], ["Se", "8i", 0.2499, 0.2499, 0.3895]], "relaxed_in": "r²SCAN+rVV10", "starting_structure": "a calculated one from the Materials Project"}, "ground_state": {"method": "r²SCAN+rVV10", "program": "dft", "energy_above_hull_meV_per_atom": 21, "magnetic_order": "none"}, "notes_on_the_results": {"notes": ["ε∞ is 8.16 and ε₀ is 11.2, and 1/ε∞ − 1/ε₀, as a mean over directions, is 0.0334. The longitudinal polar modes that screen most lie between 18 and 31 meV.", "Electrons, at Γ: the conductivity mass is 0.079, and α uses ⟨√m⟩² = 0.076. Summed over the polar modes, α is 0.22, and with a mean phonon of 25 meV the length √(ħ/2mω) is 44.5 Å. The polaron is bound by 5.5 meV, and its mass is 0.082.", "Holes, at Γ: the conductivity mass is 0.88, and α uses ⟨√m⟩² = 1.0. Summed over the polar modes, α is 0.80, and with a mean phonon of 25 meV the length √(ħ/2mω) is 12.3 Å. The polaron is bound by 20.1 meV, and its mass is 1.0. With the band's anisotropy, the coupling adds to the polaron's mass, to first order, as α = 0.90 would in a round band. By direction and band, the masses run from about 0.094 to 2.6 or more, so one mass stands for them only roughly.", "Each band within 0.12 eV of an edge is calculated out to 0.4 Å⁻¹ from it, and interpolated smoothly between the calculated directions. The conductivity mass is from the carriers' mean squared speed in those bands, by Boltzmann's weights. Their kT is set to two fifths of the phonons' energy, so that a parabolic band's current would be carried at that energy.", "For the coupling and the range of masses, a band is taken as a parabola in each direction, which understates α and the polaron's mass where it flattens further out. Where it doesn't reach the phonons' energy, the parabola is fitted where it comes nearest to that, and is rough. In the coupling, a split-off band counts by its Boltzmann factor at 300 K, or is left out if it's over 0.04 eV away and flat in some direction. A polaron's mass is the conductivity mass times the factor that Feynman's whole solution gives for the ellipsoid that best fits its band.", "With so narrow a calculated gap, ε∞ and a light band's mass can be far off, and the polarons' values with them."]}, "run_times": {"this_property": ["r²SCAN+rVV10 finite-difference Γ-point phonons with their ground state (8 atoms, 200 k-points): 69 s on 16 vCPUs (AMD EPYC).", "r²SCAN DFPT permittivity and Born charges with their ground state (8 atoms, 200 k-points, further k-points of its own for the field's response): 41 s on 16 vCPUs (AMD EPYC).", "r²SCAN+rVV10 single point with band energies, 2 runs (8 atoms, 147 k-points): 23 s (bands at 49 k-points) and 53 s (bands at 169 k-points) on 4 vCPUs.", "Together these used 34 vCPU-minutes."]}}